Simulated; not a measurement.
{"formula": "BaSrZn2Ga2", "space_group": "P-3m1", "property": "relaxed structure and formation energy", "method": {"name": "r²SCAN", "program": "dft", "known_error": "On alloys and other crystals with few anions or none in our tests, it missed measured formation enthalpies by 0.05 eV per atom and volumes by 1.5% on average. Its competing phases and elements may have used any of our builds. Put on one zero, their energies agreed within 0.13 meV per atom in nine of ten, but about one magnetic run in fifty ended in another state."}, "notes": ["A learned potential took the relaxation's first steps, and DFT finished it. No distortion of lower symmetry was looked for, except any that an order of spins or orbitals brings, so the crystal may be unstable against one.", "The hull is built from a list of measured and predicted phases of these elements, in the same method. Most of those were relaxed by a learned potential and then loosely by DFT, which in a few left the potential's cell as it was.", "The states at the Fermi level are averaged over about 0.1 eV.", "Our list of phases has no other structure of this formula, so none was compared."], "caution": "Some of these results are doubtful; see the notes after them.", "values": {"formation_energy_eV_per_atom": -0.393, "energy_above_hull_meV_per_atom": 29, "cohesive_energy_eV_per_atom": 2.47, "band_gap_eV": 0.0, "states_at_fermi_level_per_eV_per_atom": 0.48, "unenhanced_sommerfeld_coefficient_mJ_per_K2_per_mol_of_atoms": 1.12, "density_g_per_cm3": 5.12, "volume_Å3_per_atom": 26.75, "magnetic_order": "antiferromagnetic", "kind_of_order_is_decided_in_this_method": true, "net_moment_μB_per_formula_unit": 0.0, "dimensions_of_bonding": 3, "is_polar": false, "nearest_neighbours_Å": {"Zn–Ga": 2.61, "Sr–Zn": 3.34, "Ba–Ga": 3.55}, "neighbours": {"Ba": "6 Ga at 3.55 Å and 6 Zn at 3.58 Å", "Sr": "6 Zn at 3.34 Å and 6 Ga at 3.37 Å", "Zn": "3 Ga at 2.61 Å, 3 Sr at 3.34 Å and 3 Ba at 3.58 Å", "Ga": "3 Zn at 2.61 Å, 3 Sr at 3.37 Å and 3 Ba at 3.55 Å"}, "lowest_mixture_of_other_formulas": [{"formula": "BaZn5", "space_group": "Cmcm", "share_of_atoms": 0.4, "formation_energy_eV_per_atom": -0.26, "structure_is_from": "the Materials Project"}, {"formula": "SrGa2", "space_group": "P6/mmm", "share_of_atoms": 0.267, "formation_energy_eV_per_atom": -0.602, "structure_is_from": "the Materials Project"}, {"formula": "Ba8Ga7", "space_group": "P2_13", "share_of_atoms": 0.188, "formation_energy_eV_per_atom": -0.468, "structure_is_from": "the Materials Project"}, {"formula": "Sr8Ga7", "space_group": "P2_13", "share_of_atoms": 0.146, "formation_energy_eV_per_atom": -0.481, "structure_is_from": "the Materials Project"}], "energy_above_that_mixture_meV_per_atom": 29}, "structure": {"cell": {"a": 4.512, "c": 9.102}, "sites": [["Ba", "1a", 0, 0, 0], ["Sr", "1b", 0, 0, 0.5], ["Zn", "2d", "1/3", "2/3", 0.2703], ["Ga", "2d", "1/3", "2/3", 0.7351]], "relaxed_in": "r²SCAN", "before_relaxation": {"source": "a calculated one from the Alexandria database", "space_group": "P-3m1", "cell": {"a": 4.573, "c": 9.077}, "sites": [["Ba", "1a", 0, 0, 0], ["Sr", "1b", 0, 0, 0.5], ["Zn", "2d", "1/3", "2/3", 0.2705], ["Ga", "2d", "1/3", "2/3", 0.7346]]}}, "notes_on_the_results": {"notes": ["The formation energy is relative to bcc Ba, fcc Sr (ferromagnetic in r²SCAN, unlike the real metal; the moments lower that metal by about 8 meV per Sr atom), hcp Zn and α-Ga.", "Only some starts reach its moments, and DFT often gives such a metal moments that the real one lacks, so this one's may not be real."]}, "run_times": {"relaxation_and_ground_state": ["The learned potential PET-MAD, first guess at the structure, which DFT may not use (6 atoms): 11 s on 4 vCPUs (AMD EPYC).", "r²SCAN single point, 10 runs: from 6 s (6 atoms, 243 k-points, light settings) to 21 s (6 atoms, 243 k-points, spin-polarised, light settings) on 4 vCPUs (AMD EPYC), summing to 2.2 min.", "r²SCAN single point, 3 runs (12 atoms, spin-polarised): from 13 s (288 k-points) to 14 s (128 k-points, light settings) on 16 vCPUs (AMD EPYC), summing to 41 s.", "r²SCAN relaxation, 2 runs (spin-polarised): 13 s (6 atoms, 256 k-points, 6 steps) and 20 s (12 atoms, 144 k-points, 7 steps) on 16 vCPUs (AMD EPYC).", "r²SCAN single point with band energies (12 atoms, 288 k-points, bands at 111 k-points, spin-polarised): 29 s on 16 vCPUs (AMD EPYC).", "Together these used 37 vCPU-minutes."]}}